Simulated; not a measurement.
{"material": "amorphous In₆₁Sn₃₉ oxide", "family": "amorphous oxide semiconductors", "design": {"base": "Sn", "second": "In", "second_percent": 61, "third": null, "third_percent": 0, "fourth": null, "fourth_percent": 0}, "nominal_atomic_percent": {"In": 22.63, "O": 62.89, "Sn": 14.47}, "method": "The learned potential PET-MAD-S 1.6 cooled 6 melts of about 97 atoms (starting temperature 3400 to 4000 K) at 76 to 240 K/ps, with its pressure corrected to DFT's, to 45% of their starting temperature, and then to 300 K in a few ps. r²SCAN+rVV10 then relaxed each glass's atoms and volume at 0 K. Springs kept the hot anions from pairing. So fast a quench leaves more disorder than a real glass has, and the composition may really crystallise or unmix. VASP then calculated the cells in r²SCAN+rVV10 at one k-point, without spin. A cell counts as relaxed if no force is over 0.15 eV/Å. A learned potential proposes how the ions follow a strain or a field, and directions in which it slides are pinned. That can leave one cell's modulus a fifth too high. The moduli are Voigt's averages, an upper bound. Neighbours are counted within 1.32 times the cation's usual distance to its three nearest anions, and their means are over the cations. The mean bond length averages each kind of bond's median. The formation energy is from the elements' crystals and molecules, whose runs had their own cutoff and k-meshes, with no correction. The electrons' responses are plain r²SCAN's. ε∞ is from our DFT code, by perturbation theory on a 3×3×3 mesh, with the cells as VASP had relaxed them. The ions' part of κ is VASP's, with Born charges from a finite field at one k-point. The spectrum is VASP's, of independent electrons on a 3×3×3 mesh, with the empty bands raised by HSE06's shift. Tauc's line is fitted where α is 30,000 to 200,000 per cm, and no gap is given where it ends well below the cells' lowest transitions. The index is at 633 nm, from our DFT code's ε∞, with that spectrum's dispersion.", "check_against_measurements": {"summary": "Against measurements on dense films and bulk glasses of oxides and oxynitrides, this method's mean error, and its root-mean-square error in a change, were: density 1% low and 5% (45 cases); Young's modulus 18% low and 21% (29 cases); index 1% high and 3% (34 cases); dielectric constant κ 3% low and 37% (76 cases); Tauc gap 13% low and 23% (31 cases, and 1 with no value). Over amorphous materials of all sorts, they were 1% high and 2% for 50 bond lengths, and 1% high and 13% for 53 coordination numbers. No formation energy or thermal conductivity was compared. Those cases had ε∞ from VASP's finite field at one k-point, so the index and κ with our DFT code's ε∞ haven't been compared with measurements.", "properties": {"density": {"bar": "met", "least_change_taken_as_resolved": "12%"}, "Young's modulus": {"bar": "missed, with an error in a change of 21% (23% among films), against a bar of 11% and 64% for predicting no change", "least_change_taken_as_resolved": "26%"}, "refractive index": {"bar": "missed, with an error in a change of 4.1% among films, against a bar of 3.5% and 19% for predicting no change", "least_change_taken_as_resolved": "7%"}, "dielectric constant κ": {"bar": "missed, with an error in a change of 37% (45% among films), against a bar of 15% and 90% for predicting no change", "least_change_taken_as_resolved": "57%"}, "mean bond length": {"bar": "missed, with an error in a change of 2.7% among films, against a bar of 2% and 22% for predicting no change", "least_change_taken_as_resolved": "4%"}, "mean coordination number": {"bar": "missed, with an error in a change of 13% (15% among films), against a bar of 10% and 69% for predicting no change", "least_change_taken_as_resolved": "17%"}}}, "density_g_per_cm3": {"mean": 6.852, "standard_error": 0.051, "cells": 6}, "youngs_modulus_gpa": {"mean": 121.102, "standard_error": 4.393, "cells": 6}, "refractive_index": {"mean": 2.18, "standard_error": 0.007, "cells": 4}, "static_dielectric_constant": {"mean": 16.016, "standard_error": 0.67, "cells": 4}, "mean_coordination": {"mean": 5.796, "standard_error": 0.068, "cells": 6}, "mean_bond_length_angstrom": {"mean": 2.125, "standard_error": 0.004, "cells": 6}, "formation_energy_ev_per_atom": {"mean": -1.792, "standard_error": 0.006, "cells": 6}, "reuss_lower_bound_on_youngs_modulus_gpa": 111.503, "neighbours": {"In": {"O": {"number": 5.795, "median_distance_angstrom": 2.165}}, "O": {"In": {"number": 2.09, "median_distance_angstrom": 2.165}, "Sn": {"number": 1.331, "median_distance_angstrom": 2.062}}, "Sn": {"O": {"number": 5.798, "median_distance_angstrom": 2.062}}}, "notes_on_the_results": {"remarks": ["1 of the 6 melts showed Bragg peaks at first, and ended amorphous only when cooled again, faster.", "HSE06's highest filled and lowest empty levels at Γ, which may be a defect's, lie 1.97, 2.08, 2.11, 2.23 eV apart in the cells. It puts the six levels on each side of the gap 1.09 eV further apart, on average, than r²SCAN does.", "No Tauc gap is given, since the fitted line ends below the cells' lowest transitions.", "The cells' own indices are 2.161, 2.176, 2.188, 2.194, and those cells' mean density is 6.839 g/cm³."]}, "run_times": ["r²SCAN response to a field in our DFT code, 4 runs (97 atoms): 27 to 28 s each on one H100."]}